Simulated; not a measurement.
{"formula": "C10H8BrS8", "space_group": "C2/c", "property": "electric field gradients and quadrupole couplings", "method": {"name": "r²SCAN+rVV10", "program": "dft", "known_error": "In our tests on 74 crystals, 83 quadrupole couplings of various elements lay typically 10% from the measured ones, and within 25% four times in five, though small ones can be far off."}, "notes": ["The gradients are for atoms at rest. Vzz is the tensor's principal value of largest size. A coupling is the size of eQVzz/h, for the isotope's tabulated quadrupole moment Q (Stone, IAEA, INDC(NDS)-0833, 2021). A site's number counts its element's sites in the structure's order.", "Our tests had no ²H. Where water or a CH₃, NH₃ or NH₄ group turns, a measured coupling is an average, and can be far smaller."], "caution": "Some of these results are doubtful; see the notes after them.", "structure": {"cell": {"a": 12.638, "b": 10.894, "c": 11.128, "beta": 102.19}, "sites": [["C", "8f", 0.0338, 0.0026, 0.0574], ["C", "8f", 0.1551, 0.0735, 0.2594], ["C", "8f", 0.1591, 0.052, 0.7635], ["C", "8f", 0.1632, 0.4257, 0.5649], ["C", "8f", 0.1928, 0.4556, 0.0105], ["H", "8f", 0.1142, 0.3722, 0.4901], ["H", "8f", 0.1191, 0.4031, 0.975], ["H", "8f", 0.1176, 0.4426, 0.6366], ["H", "8f", 0.2335, 0.4719, 0.9349], ["S", "8f", 0.0761, 0.1399, 0.1285], ["S", "8f", 0.0845, 0.1285, 0.6361], ["S", "8f", 0.2214, 0.1714, 0.3731], ["S", "8f", 0.2248, 0.1481, 0.8791], ["Br", "4e", 0, 0.4126, 0.25]], "relaxed_in": "r²SCAN+rVV10", "starting_structure": "a measured one from the Crystallography Open Database"}, "values": {"sites": {"C1": {"Vzz_1e21_V_per_m2": 1.76, "asymmetry": 0.06}, "C2": {"Vzz_1e21_V_per_m2": 1.47, "asymmetry": 0.16}, "C3": {"Vzz_1e21_V_per_m2": 1.43, "asymmetry": 0.49}, "C4": {"Vzz_1e21_V_per_m2": 2.99, "asymmetry": 0.65}, "C5": {"Vzz_1e21_V_per_m2": 3.13, "asymmetry": 0.31}, "H1": {"Vzz_1e21_V_per_m2": 2.59, "asymmetry": 0.03, "isotope": "2H", "quadrupole_coupling_size_MHz": 0.179, "highest_NQR_line_MHz": 0.135}, "H2": {"Vzz_1e21_V_per_m2": 2.71, "asymmetry": 0.04, "isotope": "2H", "quadrupole_coupling_size_MHz": 0.187, "highest_NQR_line_MHz": 0.142}, "H3": {"Vzz_1e21_V_per_m2": 2.53, "asymmetry": 0.03, "isotope": "2H", "quadrupole_coupling_size_MHz": 0.175, "highest_NQR_line_MHz": 0.132}, "H4": {"Vzz_1e21_V_per_m2": 2.76, "asymmetry": 0.03, "isotope": "2H", "quadrupole_coupling_size_MHz": 0.191, "highest_NQR_line_MHz": 0.145}, "S1": {"Vzz_1e21_V_per_m2": 18.7, "asymmetry": 0.85, "isotope": "33S", "quadrupole_coupling_size_MHz": 31.4, "highest_NQR_line_MHz": 17.5}, "S2": {"Vzz_1e21_V_per_m2": 19.0, "asymmetry": 0.9, "isotope": "33S", "quadrupole_coupling_size_MHz": 31.8, "highest_NQR_line_MHz": 17.9}, "S3": {"Vzz_1e21_V_per_m2": -22.9, "asymmetry": 0.79, "isotope": "33S", "quadrupole_coupling_size_MHz": 38.5, "highest_NQR_line_MHz": 21.2}, "S4": {"Vzz_1e21_V_per_m2": -22.4, "asymmetry": 0.88, "isotope": "33S", "quadrupole_coupling_size_MHz": 37.6, "highest_NQR_line_MHz": 21.1}, "Br": {"Vzz_1e21_V_per_m2": 1.98, "asymmetry": 0.82, "Vzz_axis": "along b", "isotope": "79Br", "quadrupole_coupling_size_MHz": 14.8, "highest_NQR_line_MHz": 8.18}}}, "ground_state": {"method": "r²SCAN+rVV10", "program": "dft", "energy_above_hull_meV_per_atom": 196, "magnetic_order": "none"}, "notes_on_the_results": {"notes": ["By Löwdin's projections, Br's p orbital along the axis of Vzz holds 1.90 electrons, and the two across it 1.92 each on average. These counts move charge from anions to cations, so they compare only between sites with like neighbours, and to about 0.03 electron. In our tests an imbalance of under 0.2 electron followed the gradient poorly.", "At C1, C2, C3, C4, C5, H1, H2, H3, H4, S1, S2, S3 and S4, a coarser mesh of k-points may change the gradient by up to a quarter, or by 0.04 × 10²¹ V/m² where it is small.", "Where the asymmetry is near 1, Vzz's sign and axis say little.", "The remaining notes are on the crystal's structure and ground state.", "The ground state's bands, in r²SCAN+rVV10, touch or overlap only slightly, and that functional can close a real gap."]}, "run_times": {"this_property": ["r²SCAN+rVV10 single point with electric field gradients, 2 runs (54 atoms): 33 s (75 k-points) and 59 s (147 k-points) on 16 vCPUs (Intel Xeon).", "r²SCAN+rVV10 single point (54 atoms, 147 k-points): 41 s on 16 vCPUs (AMD EPYC).", "Together these used 35 vCPU-minutes."]}}